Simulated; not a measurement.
{"formula": "C2H12F5N6Sb", "space_group": "C2/m", "property": "relaxed structure and formation energy", "method": {"name": "r²SCAN+rVV10", "program": "dft", "known_error": "On molecular and organic crystals with hydrogen in our tests, none with a Hubbard U, it put 14 formation energies 0.1 eV per atom below their measured enthalpies, and made volumes 5% too small, on average. Its competing phases and elements may have used any of our builds. Put on one zero, their energies agreed within 0.13 meV per atom in nine of ten, but about one magnetic run in fifty ended in another state."}, "notes": ["A learned potential took the relaxation's first steps, and DFT finished it. No distortion of lower symmetry was looked for, except any that an order of spins or orbitals brings, so the crystal may be unstable against one.", "The values with spin–orbit coupling rest on a further run, with no atom moved. All the others leave it out.", "The hull is built from a list of measured and predicted phases of these elements, in the same method. Most of those were relaxed by a learned potential and then loosely by DFT, which in a few left the potential's cell as it was.", "The formation energy leaves out zero-point energy, which matters with so much hydrogen, and in our tests those of compounds rich in N–H bonds lay 0.06 to 0.19 eV per atom below their measured enthalpies.", "The cohesive energy is relative to free atoms, and not to free molecules.", "The groups are judged by their atoms' distances, and leave out bonds to metals.", "A label such as C1 counts that element's sites, in the structure's order.", "Our list of phases has no other structure of this formula, so none was compared.", "In a crystal of molecules, the gap in r²SCAN+rVV10 was typically 35 to 45% narrower than by G₀W₀ in our tests."], "values": {"formation_energy_eV_per_atom": -0.929, "energy_above_hull_meV_per_atom": 7, "cohesive_energy_eV_per_atom": 3.98, "band_gap_eV": 5.36, "gap_is_direct": false, "least_direct_gap_eV": 5.49, "density_g_per_cm3": 2.14, "volume_Å3_per_atom": 10.04, "magnetic_order": "none", "formation_energy_with_spin_orbit_eV_per_atom": -0.927, "band_gap_with_spin_orbit_eV": 5.34, "least_direct_gap_with_spin_orbit_eV": 5.48, "covalent_groups_of_non_metals_per_formula_unit": {"CH6N3": 2}, "dimensions_of_bonding": 0, "is_polar": false, "nearest_neighbours_Å": {"N–H": 1.01, "C–N": 1.33, "H–F": 1.79, "Sb–F": 1.95}, "neighbours": {"Sb": "5 F (1 at 1.95 and 4 at 2.09 Å)", "C1 and C2": "3 N at 1.33 to 1.34 Å", "N1, N2, N3 and N4": "2 H at 1.01 to 1.02 Å (119 to 123° apart) and 1 C at 1.33 to 1.34 Å", "H1, H2, H3, H4 and H6": "1 N at 1.01 to 1.02 Å, facing 1 F at 1.79 to 1.93 Å (N–H···F 146 to 173°)", "H5": "1 N at 1.01 Å, facing 1 F at 2.02 Å (N–H···F 143°)", "F1": "1 Sb at 1.95 Å", "F2": "3 H (1 at 1.83, 1 at 1.89 and 1 at 1.93 Å) (bonded to other atoms) and 1 Sb at 2.09 Å", "F3": "1 H at 1.79 Å (bonded to another atom) and 1 Sb at 2.09 Å"}, "lowest_mixture_of_other_formulas": [{"formula": "(NH4)2SbF5", "space_group": "P2_1/m", "share_of_atoms": 0.41, "formation_energy_eV_per_atom": -1.366, "structure_is_from": "the Materials Project"}, {"formula": "NH4F", "space_group": "P-43m", "share_of_atoms": 0.385, "formation_energy_eV_per_atom": -0.962, "structure_is_from": "our own calculations"}, {"formula": "N2", "space_group": "P4_2/mnm", "share_of_atoms": 0.115, "formation_energy_eV_per_atom": -0.047, "structure_is_from": "the Materials Project"}, {"formula": "C", "share_of_atoms": 0.077}, {"formula": "Sb", "share_of_atoms": 0.013}], "energy_above_that_mixture_meV_per_atom": 7}, "measured": ["Measured at 295 K: a = 15.900 Å, b = 8.456 Å, c = 9.725 Å and β = 121.19° (Małuszyńska, Acta Crystallographica C, 1994; COD 2010298). The relaxed volume is 6.6% smaller. In the measured cell, the relaxed fractional coordinates put every atom within 0.16 Å of its measured place.", "Measured: volume 10.76 Å³/atom (295 K, diffraction)."], "structure": {"cell": {"a": 15.875, "b": 8.418, "c": 9.466, "beta": 124.34}, "sites": [["Sb", "4i", 0.1542, 0, 0.1245], ["C", "4i", 0.1858, 0, 0.6452], ["C", "4i", 0.4905, 0, 0.1966], ["N", "4i", 0.2141, 0, 0.8078], ["N", "4i", 0.4209, 0, 0.7875], ["N", "8j", 0.0537, 0.3626, 0.8119], ["N", "8j", 0.171, 0.1372, 0.5647], ["H", "8j", 0.0177, 0.2615, 0.8068], ["H", "8j", 0.1127, 0.3947, 0.2226], ["H", "8j", 0.1219, 0.3586, 0.8257], ["H", "8j", 0.155, 0.1394, 0.4445], ["H", "8j", 0.1876, 0.2403, 0.6302], ["H", "8j", 0.2339, 0.1045, 0.872], ["F", "4i", 0.2627, 0, 0.3677], ["F", "8j", 0.1017, 0.1714, 0.2174], ["F", "8j", 0.2543, 0.1686, 0.1347]], "relaxed_in": "r²SCAN+rVV10", "before_relaxation": {"source": "a measured one from the Crystallography Open Database", "space_group": "C2/m", "cell": {"a": 15.9, "b": 8.456, "c": 9.725, "beta": 121.19}, "sites": [["Sb", "4i", 0.154, 0, 0.1367], ["C", "4i", 0.1861, 0, 0.6457], ["C", "4i", 0.4853, 0, 0.199], ["N", "4i", 0.2161, 0, 0.8033], ["N", "4i", 0.425, 0, 0.7791], ["N", "8j", 0.0593, 0.3637, 0.8134], ["N", "8j", 0.1712, 0.1363, 0.5699], ["H", "8j", 0.0249, 0.2603, 0.8063], ["H", "8j", 0.1093, 0.3966, 0.2299], ["H", "8j", 0.1274, 0.3617, 0.8296], ["H", "8j", 0.148, 0.1375, 0.4515], ["H", "8j", 0.1819, 0.2389, 0.6297], ["H", "8j", 0.2287, 0.1034, 0.8624], ["F", "4i", 0.2573, 0, 0.3593], ["F", "8j", 0.1022, 0.1688, 0.2308], ["F", "8j", 0.249, 0.1673, 0.1334]]}}, "notes_on_the_results": {"notes": ["Its volume ends 7% smaller than in the measured structure from which it began. The calculation leaves out thermal and zero-point expansion.", "The strongest bonds, judged by their lengths, form separate CH₆N₃ and SbF₅ groups, and the shortest contact between those is H–F at 1.79 Å. Between atoms other than H it is N–F at 2.79 Å.", "The formation energy is relative to rhombohedral Sb, graphite, N₂ molecules, H₂ molecules and F₂ molecules.", "The NH₄F in the mixture lies 11 meV per atom below a measured form, which is in space group P6_3mc (COD 2107259).", "The relaxed crystal is itself among the listed phases, one from the Materials Project, and the Materials Project or the COD lists a sample in its space group.", "No moments survive from a start with parallel spins.", "The band gap is indirect, from a point near k = (1, 0.37, −0.48) to the zone-boundary point k = (0, 0, 0.5). The least direct gap lies at the zone-boundary point k = (0, 0, 0.5). Here k is in the reciprocal axes of the conventional cell."]}, "run_times": {"relaxation_and_ground_state": ["The learned potential PET-MAD, first guess at the structure, which DFT may not use (52 atoms): 28 s on 4 vCPUs (AMD EPYC).", "r²SCAN+rVV10 single point, 2 runs (52 atoms): 9 s (16 k-points) and 12 s (24 k-points, spin-polarised) on 16 vCPUs (AMD EPYC).", "r²SCAN+rVV10 relaxation, 2 runs (52 atoms): 13 s (72 k-points, 2 steps) and 20 s (24 k-points, 13 steps) on 16 vCPUs (AMD EPYC).", "r²SCAN+rVV10 single point with band energies, 3 runs (52 atoms, 24 k-points): from 9 s (bands at 11 k-points) to 20 s (bands at 59 k-points) on 16 vCPUs (AMD EPYC), summing to 49 s.", "r²SCAN+rVV10+SOC single point with band energies (52 atoms, 16 k-points, bands at 11 k-points): 15 s on 16 vCPUs (AMD EPYC).", "Together these used 33 vCPU-minutes."]}}